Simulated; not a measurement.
{"formula": "Pb2Pu2O7", "space_group": "Cm", "property": "magnetic ground state among collinear orders", "method": {"name": "r²SCAN+U (U = 1 eV on Pu)", "program": "dft", "known_error": "Our tests don't give its error for the magnetic order of a compound of Np or Pu, and it can choose the wrong order, or give one to a crystal that really has none."}, "notes": ["The moments are spins alone, and a site's is that within a sphere whose radius is about 0.4 of its atom's shortest bond.", "A label such as Pb1 counts that element's sites, in the structure's order.", "The values with spin–orbit coupling rest on a further run, with no atom moved and the spins started along c. All the others leave it out. A small change in an actinide's spin doesn't show that the coupling matters little.", "The moments on plutonium are the spins alone, without the orbital moment, which opposes the spin and is usually as large or larger. The real moments on plutonium, and their order, may be quite different, or they may vanish.", "With a U, an order of the f orbitals can distort a crystal far more than it really does."], "caution": "Some of these results are doubtful; see the notes after them.", "structure": {"cell": {"a": 13.794, "b": 8.026, "c": 7.958, "beta": 125.12}, "sites": [["Pb", "2a", 0, 0, 0], ["Pb", "2a", 0.0411, 0, 0.5275], ["Pb", "4b", 0.2698, 0.2427, 0.0703], ["Pu", "2a", 0.5193, 0, 0.0343], ["Pu", "2a", 0.5199, 0, 0.5337], ["Pu", "4b", 0.2714, 0.2513, 0.5379], ["O", "2a", 0.1531, 0, 0.9696], ["O", "2a", 0.2014, 0, 0.4829], ["O", "2a", 0.4438, 0, 0.2165], ["O", "2a", 0.5892, 0, 0.8457], ["O", "2a", 0.8434, 0, 0.6213], ["O", "2a", 0.921, 0, 0.1795], ["O", "4b", 0.1395, 0.2979, 0.5938], ["O", "4b", 0.1537, 0.3055, 0.2218], ["O", "4b", 0.3904, 0.1953, 0.4527], ["O", "4b", 0.3978, 0.2067, 0.8526]], "relaxed_in": "r²SCAN+U (U = 1 eV on Pu)", "starting_structure": "a calculated one from the Alexandria database"}, "values": {"magnetic_order": "ferromagnetic", "kind_of_order_is_decided_in_this_method": true, "net_moment_μB_per_formula_unit": 6.0, "magnetisation_T": 0.39, "site_moments_μB": {"Pb1": -0.08, "Pu1": 3.47, "Pu3": 2.8, "Pu2": 2.81, "O1": -0.32, "O6": -0.34, "O8": -0.08, "O10": -0.09, "O9": -0.07, "O7": -0.07, "O2": -0.06, "O5": -0.09, "O4": -0.08, "O3": -0.08}, "with_spin_orbit": {"sizes_of_spin_moments_μB": {"Pu": {"from": 2.62, "to": 3.29}, "O": {"from": 0.05, "to": 0.33}}, "net_spin_moment_μB_per_formula_unit": 5.69}, "without_it_on_the_same_k_points": {"sizes_of_spin_moments_μB": {"Pu": {"from": 2.8, "to": 3.47}, "O": {"from": 0.06, "to": 0.34}}, "net_spin_moment_μB_per_formula_unit": 6.0}, "list_of_orders_from_another_structure_or_filling": [{"order": "parallel spins", "energy_meV_per_magnetic_atom": 0}, {"order": "spins opposed in 1/4 of the Pu–Pu pairs at 3.97 Å and half at 6.88 Å", "energy_meV_per_magnetic_atom": 18.2}, {"order": "spins opposed in 1/3 of the Pu–Pu pairs at 3.97 Å and 2/3 at 6.88 Å", "energy_meV_per_magnetic_atom": 26}, {"order": "spins opposed in 2/3 of the Pu–Pu pairs at 3.97 Å and 2/3 at 6.88 Å", "energy_meV_per_magnetic_atom": 37}]}, "ground_state": {"method": "r²SCAN+U", "program": "dft", "energy_above_hull_meV_per_atom": 142}, "notes_on_the_results": {"notes": ["By their coarse meshes of k-points, the list's energies can be several meV off.", "The runs in the list of orders had another structure, spin state or filling of the orbitals than the ground state, so their energies don't measure the coupling of its spins.", "The crystal's relaxation began in space group Fd-3m with 22 atoms in the primitive cell, and didn't keep that symmetry.", "This is the lowest state found from six collinear starts. The list's distances and energies, per Pu, are from rougher runs with fewer k-points, on the structure to which parallel spins first relaxed. With the two compared states relaxed and with the full k-points, the best other state lies 14.7 meV per Pu higher. The list leaves out further states, from +38 up. In the list, the states at 0, +18.2 and +26 are metals.", "Parallel spins gain 91 meV per Pu by a distortion that changes the crystal's symmetry, to which an opposed order led, and the comparison allows for that. Much of that gain may come from another filling of the f orbitals, and not from the atoms' moves.", "The electrons with a U may settle in several states, and this is the lowest that a search found in this cell. The orbitals with a U have less symmetry than the starting structure, and the atoms were free to follow."]}}